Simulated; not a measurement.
{"formula": "SrCeO3", "space_group": "Pnma", "property": "spin–orbit splittings at the band edges", "method": {"name": "r²SCAN with spin–orbit coupling", "program": "dft", "known_error": "In our tests on 11 semiconductors with no atom heavier than tellurium, r²SCAN's split-off energies were typically 5% under the measured ones (in Carrier and Wei, arXiv:cond-mat/0403409), while its gaps are usually too narrow, and its spin splittings have had only one test against measurement (Sakano et al., arXiv:1205.3005)."}, "notes": ["The bands, and so the gap, were made self-consistent with spin–orbit coupling, with no atom moved.", "The crystal has an inversion, which with time reversal keeps every level twofold, so no band's spins are split.", "The remaining notes are on the crystal's structure and ground state.", "The gap in r²SCAN is typically 20 to 30% too narrow, by our tests."], "caution": "Some of these results are doubtful; see the notes after them.", "values": {"r²SCAN_gap_without_the_coupling_eV": 2.58, "r²SCAN_gap_with_the_coupling_eV": 2.39, "valence_top_at": "Γ", "conduction_bottom_at": "Γ", "valence_spin_splitting_meV": 0, "valence_spin_splitting_coefficient_α_eV_Å": 0, "conduction_spin_splitting_meV": 0, "conduction_spin_splitting_coefficient_α_eV_Å": 0}, "structure": {"cell": {"a": 6.172, "b": 8.599, "c": 6.008}, "sites": [["Sr", "4c", 0.0479, 0.25, 0.4864], ["Ce", "4a", 0, 0, 0], ["O", "4c", 0.4542, 0.25, 0.6083], ["O", "8d", 0.2015, 0.5585, 0.7009]], "relaxed_in": "r²SCAN", "starting_structure": "a calculated one from the Materials Project"}, "ground_state": {"method": "r²SCAN", "program": "dft", "energy_above_hull_meV_per_atom": 21, "magnetic_order": "none"}, "notes_on_the_results": {"notes": ["Without the coupling, the valence edge at Γ has three levels within 84 meV. With it, the second pair of levels there lies 53 meV lower than the first, and the third 136 meV lower. The closest fit to one threefold level has a split-off energy of 93 meV. That doesn't count as a value, since without the coupling another level lies only 4.1 meV beyond them, and may be among those pairs.", "Without the coupling, the conduction edge isn't a threefold level that lies clear of the other bands, so it gets no split-off energy.", "The remaining notes are on the crystal's structure and ground state.", "Learned potentials relaxed some other structures of this formula and put them higher, and DFT didn't calculate them, so one may still be lower."]}, "run_times": {"this_property": ["r²SCAN+SOC single point with band energies (20 atoms, 36 k-points, with a search for the band edges over many further k-points): 4.8 min on 16 vCPUs (AMD EPYC)."]}}